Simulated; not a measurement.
{"formula": "RbKPuO4", "space_group": "Cmcm", "property": "relaxed structure and formation energy", "method": {"name": "r²SCAN", "program": "dft", "known_error": "On compounds of Pa to Cm in our tests, with or without rVV10, it missed over 50 measured formation enthalpies by 0.07 to 0.08 eV per atom and 147 volumes by 2.2% on average."}, "notes": ["A learned potential took the relaxation's first steps, and DFT finished it. No distortion of lower symmetry was looked for, except any that an order of spins or orbitals brings, so the crystal may be unstable against one.", "The values with spin–orbit coupling rest on a further run, with no atom moved and the spins started along c. All the others leave it out. With Pa to Cm we haven't tested the coupling's effect on the formation energy against measurement, and it can differ much between functionals and between programs.", "The hull is built from a list of measured and predicted phases of these elements, in the same method. Most of those were relaxed by a learned potential and then loosely by DFT, which in a few left the potential's cell as it was.", "In our tests the cohesive energies of Th to Cm missed by up to 1 eV per atom.", "The density takes Pu's mass number as 244.", "A label such as O1 counts that element's sites, in the structure's order.", "The formation energy is relative to bcc Rb, bcc K, distorted δ-Pu (not its usual form, antiferromagnetic in r²SCAN, unlike the real metal) and O₂ molecules.", "Our list of phases has no other structure of this formula, so none was compared.", "A partly filled 5f shell has several states in r²SCAN, and a calculation can end in one that is up to 0.1 eV per atom above the lowest, with another gap and another ranking of the magnetic orders.", "The moments on plutonium are the spins alone, without the orbital moment, which opposes the spin and is usually as large or larger. The real moments on plutonium, and their order, may be quite different, or they may vanish.", "Plutonium has no stable isotope, so this crystal is radioactive.", "With spin–orbit coupling a gap in r²SCAN is usually too narrow, so it needn't be nearer the real one than the gap without.", "r²SCAN can choose the wrong magnetic order, or give one to a crystal that really has none."], "caution": "Some of these results are doubtful; see the notes after them.", "values": {"formation_energy_eV_per_atom": -2.47, "energy_above_hull_meV_per_atom": 0, "cohesive_energy_eV_per_atom": 4.78, "band_gap_eV": 0.69, "gap_is_direct": false, "least_direct_gap_eV": 0.93, "density_g_per_cm3": 5.68, "volume_Å3_per_atom": 18.05, "magnetic_order": "antiferromagnetic", "kind_of_order_is_decided_in_this_method": true, "net_moment_μB_per_formula_unit": 0.0, "formation_energy_with_spin_orbit_eV_per_atom": -2.539, "band_gap_with_spin_orbit_eV": 0.58, "dimensions_of_bonding": 3, "is_polar": false, "nearest_neighbours_Å": {"Pu–O": 1.88, "Rb–O": 2.81, "K–O": 2.88}, "neighbours": {"Rb": "9 O at 2.81 to 3.08 Å", "K": "9 O (1 at 2.88, 4 at 2.90 and 4 at 3.07 Å)", "Pu": "6 O (1 at 1.88, 1 at 1.89 and 4 at 2.17 Å, the nearest two 180° apart) [PuO₆ octahedron, uneven bonds]", "O1": "1 Pu at 1.89 Å, 3 K (1 at 2.88 and 2 at 3.07 Å) and 2 Rb at 3.07 Å", "O2": "1 Pu at 1.88 Å, 3 Rb (1 at 2.81 and 2 at 3.08 Å) and 2 K at 3.07 Å", "O3": "2 Pu at 2.17 Å (180° apart), 2 K at 2.90 Å and 2 Rb at 2.98 Å"}, "shortest_distances_of_other_pairs_Å": {"K–Pu": 3.61, "Rb–Pu": 3.67, "Rb–K": 3.96}, "lowest_mixture_of_other_formulas": [{"formula": "K2PuO4", "space_group": "I4/mmm", "share_of_atoms": 0.5, "formation_energy_eV_per_atom": -2.475, "structure_is_from": "the Materials Project"}, {"formula": "Rb2PuO4", "space_group": "I4/mmm", "share_of_atoms": 0.5, "formation_energy_eV_per_atom": -2.46, "structure_is_from": "the Materials Project"}], "energy_above_that_mixture_meV_per_atom": -2}, "structure": {"cell": {"a": 6.139, "b": 13.407, "c": 6.141}, "sites": [["Rb", "4c", 0, 0.098, 0.25], ["K", "4c", 0, 0.3931, 0.25], ["Pu", "4c", 0, 0.7484, 0.25], ["O", "4c", 0, 0.6076, 0.25], ["O", "4c", 0, 0.8882, 0.25], ["O", "8d", 0.25, 0.25, 0]], "relaxed_in": "r²SCAN", "before_relaxation": {"source": "a calculated one from the Alexandria database", "space_group": "Cmcm", "cell": {"a": 6.141, "b": 13.734, "c": 6.14}, "sites": [["Rb", "4c", 0, 0.0963, 0.25], ["K", "4c", 0, 0.3956, 0.25], ["Pu", "4c", 0, 0.7486, 0.25], ["O", "4c", 0, 0.6082, 0.25], ["O", "4c", 0, 0.8883, 0.25], ["O", "8d", 0.25, 0.25, 0]]}}, "notes_on_the_results": {"notes": ["Through its 6 O, Pu shares corners with 4 Pu (Pu–O–Pu 180°). That count leaves out Rb and K.", "A distortion to a lower symmetry strains the crystal by up to 0.3% and shifts atoms by up to 0.03 Å, which is averaged out in the structure that is given.", "The band gap is indirect, from the zone-boundary point k = (0.5, 0.5, 0.5) to the zone-boundary point k = (0, 1, 0). The least direct gap lies at the zone-boundary point k = (0, 1, 0). r²SCAN puts the filled 5f levels of plutonium too high and the empty ones too low, so the real gap may be much wider than r²SCAN's, as it was by 1.5 to 2 eV in our tests of three dioxides. Here k is in the reciprocal axes of the conventional cell."]}, "run_times": {"relaxation_and_ground_state": ["The learned potential PET-OMat, first guess at the structure, which DFT may not use (14 atoms): 8 s on 4 vCPUs (AMD EPYC).", "r²SCAN single point, 4 runs (14 atoms): from 31 s (120 k-points, light settings) to 86 s (120 k-points, spin-polarised, light settings) on 4 vCPUs (Intel Xeon), summing to 4.2 min.", "r²SCAN single point, 28 runs (spin-polarised): from 17 s (14 atoms, 144 k-points, light settings) to 6.6 min (28 atoms, 196 k-points) on 16 vCPUs, summing to 49 min.", "r²SCAN relaxation, 3 runs (spin-polarised): from 64 s (14 atoms, 96 k-points, 6 steps) to 2.7 min (14 atoms, 144 k-points, 6 steps) on 16 vCPUs, summing to 5.3 min.", "r²SCAN single point with band energies, 3 runs (14 atoms, spin-polarised): from 50 s (48 k-points, bands at 14 k-points) to 93 s (144 k-points, bands at 180 k-points) on 16 vCPUs, summing to 3.5 min.", "r²SCAN+SOC single point with band energies, 2 runs (14 atoms, 48 k-points): 2.3 min (bands at 14 k-points) and 17 min (with a search for the band edges over many further k-points) on 16 vCPUs.", "Together these used 21 vCPU-hours."]}}